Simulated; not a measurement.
{"property": "formation energy and charge levels of a defect in a 2D semiconductor or insulator", "host": "monolayer InSe (GaSe type)", "formula": "InSe", "defect": "As on a site of In beside a vacancy on a site of Se", "symbol": "As_In–v_Se", "series": ["Atoms on a site of In, beside a vacancy on a site of Se, in monolayer InSe, with what is put in changing", "Monolayers with As on the site of a cation beside a vacancy on the site of an anion, with the host changing"], "method": "Plane-wave PAW DFT in our DFT code, on a free-standing monolayer that repeats only in its plane, with no symmetry and no vibrations. r²SCAN+rVV10 made 84 rough relaxations in a cell of 36 sites at one k-point, from different sites, remade bonds, random moves and net spins, and from the lowest neutral shapes among 120 relaxations in a learned potential. The search had no starts from the learned potential PET-MAD. In 3,051 other cases its starts gave a neutral form over 0.1 eV (4% of a typical gap) below the other first starts' in 1.0%, and such a form of another defect in 2.4%. That test covered only neutral states. r²SCAN+rVV10 relaxed the lowest few at each charge in the main cell of 144 sites at Γ, and HSE06, which has no dispersion here, relaxed the lowest few of those, and each charge's shape at the next. r²SCAN+rVV10 also tried HSE06's lowest. rev-vdW-DF2 relaxed only r²SCAN+rVV10's lowest, or failing that HSE06's. Each of these three functionals has its own lattice, which is held. Forces were brought under 0.025 eV/Å. The charges from −2 to +2 were tried. The screened hybrid is a single point on HSE06's structure. It is r²SCAN with a share of exact exchange that follows the sheet's calculated screening, from 14% at short range to 100% at long range. Spin–orbit coupling is only in the values that name it, which are single points with any moment along the normal. Each listed charge's lowest state in the main cell was tested by our DFT code's search for lower electronic states. A charged cell is corrected to a lone defect by our own form of the dielectric-slab correction (after Komsa and others, Phys. Rev. X 4, 031044), with r²SCAN+rVV10's static polarisabilities and the far atoms' potentials.", "lab_check_and_known_error": "This kind missed its lab check for levels, sites and ionisation energies, and passed it for the type of doping. The levels were measured by tunnelling in Mo and W dichalcogenides on substrates, while these sheets are free, and are themselves uncertain by 0.1 to 0.35 eV. With spin–orbit shifts added, HSE06's one-electron levels missed 21 measured depths by 0.30 eV on average (14% of the gap, against a mark of 10%), mostly by being shallower, and ordered 87% of clearly different pairs rightly. Its charge transition levels missed 12 by 0.29 eV (15%), the screened hybrid's by 0.27 (14%), and both ordered only 55% rightly. HSE06 had the measured type of doping in 24 of 26 cases, and the site, shape or spin in 10 of 14, some of them measured on thicker crystals, and two hosts' ionisation energies missed by 3% on average. Before doubtful measurements were set aside those were 25 of 29, 10 of 15 and, for three hosts, 6%. No formation energy was checked against a measurement. In r²SCAN+rVV10, and mostly in Mo and W dichalcogenides, a cell about twice as large moved formation energies and levels by 0.02 eV on average (under 1% of the mean energy or gap), though a shallow carrier's can move by 0.2. In that functional VASP repeated 49 formation energies to 0.02 eV on average (0.7% of their mean size), and 99 levels to under 0.01 eV (0.3% of the gap). In 59 cases from across this kind, a search with three times the starts found an HSE06 state that was over 0.1 eV lower (4% of a typical gap) at 10 of 195 charges, by up to 0.85 eV, though at none in a Mo or W dichalcogenide.", "definitions": "A defect counts as named while its guests stay near their sites and no other atom leaves its own by most of a bond. Other defects of the same atoms, such as swaps, weren't searched in full. Charge transition levels are thermodynamic, between the lowest shapes and spins found at each charge, and include the weakly screened energy of charging a sheet in vacuum. Of the band gaps, only the screened hybrid's and G₀W₀'s have that energy too, so a level just beyond another method's edge (a negative depth) can be inside a free sheet's gap. The screened hybrid's depths can be a few tenths of an eV too large, as its gap is mostly wider than G₀W₀'s and lacks spin–orbit coupling. A substrate or a dielectric would narrow the gap, and make donors and acceptors shallower. A carrier spreads over the cell if its mean weight on the outer half of the atoms is over 60% of that on all. A charge that is only such a carrier isn't counted, and a method that doesn't hold a charge has no value for its levels. A defect that is positive at mid-gap acts as a donor, and one that is negative as an acceptor, while a neutral one may still be a deep trap. There two charges are given where a level lies within 0.1 eV, and a neutral defect's spread carrier counts as given up. The screening length is 2π times the in-plane polarisability. One-electron levels are Kohn–Sham eigenvalues above that method's valence band, aligned by the far atoms with no charge correction. They're among the ten bands on either side of the last filled one, less those that spread over the cell. Without spin or spin–orbit coupling each holds two electrons. HSE06's solid reservoirs have r²SCAN+rVV10's cells, which are scaled to its own minimum unless they hold layers, chains or molecules. In a limit that is rich in one of the host's elements, the monolayer sets the other's, and no further compound is considered. A method in which the monolayer is unstable against its elements has no such limits. Heights count from the bent sheet, and nearest atoms are in Å from the defect's middle, with z along the normal. Moments are Hirshfeld's. A small v is a vacancy.", "notes": [], "host_values": {"lattice_constants_Å": {"HSE06": [4.039], "r²SCAN+rVV10": [4.007], "rev-vdW-DF2": [4.049]}, "bonds_in_HSE06_Å": {"In–Se": [2.65], "In–In": [2.8]}, "band_gap_eV": {"HSE06": 2.27, "screened hybrid": 3.18, "r²SCAN+rVV10": 2.07, "rev-vdW-DF2": 1.46, "r²SCAN+rVV10 with spin–orbit coupling": 2.05, "G₀W₀ from r²SCAN, on HSE06's structure": 3.02}, "valence_band_from_the_vacuum_eV": {"HSE06": -6.43, "screened hybrid": -6.95, "r²SCAN+rVV10": -6.27, "rev-vdW-DF2": -6.16, "r²SCAN+rVV10 with spin–orbit coupling": -6.24}, "static_screening_length_in_r²SCAN+rVV10_Å": 40.1, "carriers_trapped_by_the_perfect_sheet": {"about": "In the same cells and methods, the sheet with no defect was searched for a pair of holes or of electrons that traps itself, from joined atoms and broken bonds, and in HSE06 for a single carrier, from a few distortions. A positive depth means that they are lower trapped than in the band, and a negative one that the state is metastable. No barrier to trapping was calculated, and none of this was checked against a measurement.", "states": [{"carriers": "a hole", "structure_in_HSE06": "No bond is made or broken. The largest moment is 0.09 μB, on Se.", "transition": "(+1/0)", "above_the_valence_band_eV": {"HSE06": -0.24, "screened hybrid": 0.2}}, {"carriers": "two holes", "structure_in_HSE06": "One In lies 1.09 Å outwards from a site of In, with 3 Se at 2.52 Å. One In lies 1.09 Å outwards from a site of In, with 3 Se at 2.52 Å. Those two sites are 2.80 Å apart, one above the other.", "transition": "(+2/0)", "above_the_valence_band_eV": {"HSE06": -0.41, "screened hybrid": -0.05, "r²SCAN+rVV10": -0.74}}]}, "formation_energy_eV_per_formula_unit": {"HSE06": -1.29, "r²SCAN+rVV10": -1.2, "rev-vdW-DF2": -0.89}}, "formation_energy_when_neutral_eV": {"from solid As (R-3m), solid In (I4/mmm) and solid Se (P3_121)": {"HSE06": 3.55, "r²SCAN+rVV10": 3.58, "rev-vdW-DF2": 2.92}, "on the two limits": "They are lower bounds, since a guest's own compounds with the host's elements may form first, which can raise them by several eV.", "In-rich, with As from solid As (R-3m)": {"HSE06": 2.26, "r²SCAN+rVV10": 2.38, "rev-vdW-DF2": 2.03}, "Se-rich, with As from solid As (R-3m)": {"HSE06": 2.26, "r²SCAN+rVV10": 2.38, "rev-vdW-DF2": 2.03}}, "energy_to_part_it_into_its_two_neutral_defects_eV": {"HSE06": 1.22, "r²SCAN+rVV10": 1.18, "rev-vdW-DF2": 0.92}, "charge_with_the_Fermi_level_at_mid_gap": {"HSE06": "0", "screened hybrid": "0", "r²SCAN+rVV10": "0", "rev-vdW-DF2": "0"}, "charges_stable_within_the_gap": {"HSE06": [2, 1, 0, -1, -2], "screened hybrid": [2, 1, 0, -1, -2]}, "charge_transition_levels": [{"transition": "(+2/+1)", "from_the_vacuum_eV": {"HSE06": -6.09, "screened hybrid": -6.22, "r²SCAN+rVV10": -6.28, "rev-vdW-DF2": -6.31, "r²SCAN+rVV10 with spin–orbit coupling": -6.27}, "above_the_valence_band_eV": {"HSE06": 0.34, "screened hybrid": 0.73, "r²SCAN+rVV10": -0.01, "rev-vdW-DF2": -0.15, "r²SCAN+rVV10 with spin–orbit coupling": -0.03}, "below_the_conduction_band_eV": {"HSE06": 1.93, "screened hybrid": 2.45, "r²SCAN+rVV10": 2.08, "rev-vdW-DF2": 1.61, "r²SCAN+rVV10 with spin–orbit coupling": 2.08}}, {"transition": "(+1/0)", "from_the_vacuum_eV": {"HSE06": -5.8, "screened hybrid": -5.86, "r²SCAN+rVV10": -5.83, "rev-vdW-DF2": -5.9, "r²SCAN+rVV10 with spin–orbit coupling": -5.82}, "above_the_valence_band_eV": {"HSE06": 0.64, "screened hybrid": 1.08, "r²SCAN+rVV10": 0.44, "rev-vdW-DF2": 0.26, "r²SCAN+rVV10 with spin–orbit coupling": 0.42}, "below_the_conduction_band_eV": {"HSE06": 1.63, "screened hybrid": 2.1, "r²SCAN+rVV10": 1.63, "rev-vdW-DF2": 1.2, "r²SCAN+rVV10 with spin–orbit coupling": 1.63}}, {"transition": "(0/-1)", "from_the_vacuum_eV": {"HSE06": -4.75, "screened hybrid": -4.91, "r²SCAN+rVV10": -4.85, "rev-vdW-DF2": -4.72, "r²SCAN+rVV10 with spin–orbit coupling": -4.85}, "above_the_valence_band_eV": {"HSE06": 1.69, "screened hybrid": 2.03, "r²SCAN+rVV10": 1.42, "rev-vdW-DF2": 1.44, "r²SCAN+rVV10 with spin–orbit coupling": 1.39}, "below_the_conduction_band_eV": {"HSE06": 0.58, "screened hybrid": 1.15, "r²SCAN+rVV10": 0.65, "rev-vdW-DF2": 0.03, "r²SCAN+rVV10 with spin–orbit coupling": 0.66}}, {"transition": "(-1/-2)", "from_the_vacuum_eV": {"HSE06": -4.37, "screened hybrid": -4.43, "r²SCAN+rVV10": -4.31, "rev-vdW-DF2": -4.38, "r²SCAN+rVV10 with spin–orbit coupling": -4.3}, "above_the_valence_band_eV": {"HSE06": 2.06, "screened hybrid": 2.51, "r²SCAN+rVV10": 1.96, "rev-vdW-DF2": 1.78, "r²SCAN+rVV10 with spin–orbit coupling": 1.94}, "below_the_conduction_band_eV": {"HSE06": 0.21, "screened hybrid": 0.67, "r²SCAN+rVV10": 0.11, "rev-vdW-DF2": -0.32, "r²SCAN+rVV10 with spin–orbit coupling": 0.11}}], "agreement_of_the_methods": "HSE06, r²SCAN+rVV10 and rev-vdW-DF2 agree on the sign of the formation energy from the elements, and span 0.66 eV, or 18% of the largest. HSE06, screened hybrid, r²SCAN+rVV10 and rev-vdW-DF2 agree on its charge at mid-gap. From the vacuum, the 4 functionals' (+2/+1) levels span 0.22 eV, or 10% of HSE06's gap. From the vacuum, the 4 functionals' (+1/0) levels span 0.10 eV, or 4% of HSE06's gap. From the vacuum, the 4 functionals' (0/-1) levels span 0.19 eV, or 8% of HSE06's gap. From the vacuum, the 4 functionals' (-1/-2) levels span 0.12 eV, or 5% of HSE06's gap.", "states": [{"charge": 2, "method": "HSE06", "net_spin_μB": 0, "structure": "One As lies 0.16 Å sideways from a site of In, with 2 Se at 2.42 Å and 1 In at 2.70 Å. A site of Se is empty, and around it In–In is 4.84 Å, against 4.04 Å in the perfect sheet. The two sites are 2.64 Å apart.", "Bader_charges_e": ["As +0.10"], "one_electron_levels_in_the_gap_eV": {"HSE06": ["1.79: empty, 61% on In, 31% on Se, 8% on As"], "r²SCAN+rVV10 with spin–orbit coupling": ["1.36 (×2): empty", "1.83 (×2): empty"]}, "charge_correction_eV": 2.69, "nearest_atoms": ["As 0.00 -1.08 1.30", "Se -1.80 -2.33 2.33", "Se 1.80 -2.33 2.33", "In 0.00 -1.47 -1.37", "In 2.42 2.49 1.20", "In -2.42 2.49 1.20", "Se 4.02 1.08 2.67", "Se -4.02 1.09 2.67", "Se -2.01 4.58 2.67", "Se 2.01 4.57 2.67", "In 4.05 -1.18 1.29", "In -4.05 -1.18 1.29", "In 1.97 -4.83 1.25", "In -1.97 -4.83 1.25"]}, {"charge": 1, "method": "HSE06", "net_spin_μB": 1, "structure": "One As lies 0.13 Å sideways from a site of In, with 2 Se at 2.42 Å and 1 In at 2.73 Å. A site of Se is empty, and around it In–In is 3.47 Å, against 4.04 Å in the perfect sheet. The two sites are 2.64 Å apart.", "largest_moments_μB": ["In 0.22", "In 0.22", "In 0.08", "In 0.08"], "Bader_charges_e": ["As +0.11"], "one_electron_levels_in_the_gap_eV": {"HSE06": ["0.60: up, filled, 61% on In, 35% on Se", "2.25: up, empty, 51% on In, 37% on Se, 11% on As", "1.36: down, empty, 63% on In, 33% on Se"], "r²SCAN+rVV10 with spin–orbit coupling": ["0.44: filled", "0.95: empty", "1.87: empty", "1.91 (×2): empty", "1.98: empty"]}, "charge_correction_eV": 0.68, "nearest_atoms": ["As 0.00 -1.10 1.29", "Se 1.80 -2.36 2.30", "Se -1.80 -2.36 2.30", "In -1.74 2.36 1.32", "In 1.74 2.36 1.32", "In 0.00 -1.40 -1.42", "Se 3.79 1.13 2.56", "Se -3.79 1.13 2.56", "In 4.00 -1.15 1.27", "In -4.00 -1.15 1.27", "Se -1.98 4.62 2.66", "Se 1.98 4.62 2.66"], "next_states_found": [{"higher_by_eV": {"HSE06": 0.18}, "net_spin_μB": 1, "structure": "One As lies 0.66 Å sideways from a site of In, with 1 Se at 2.42 Å and 1 In at 2.69 Å. From it, that site's other neighbours are 1 Se at 2.91 Å. A site of Se is empty, and around it In–In is 4.49 Å, against 4.04 Å in the perfect sheet. The two sites are 2.65 Å apart."}]}, {"charge": 0, "method": "HSE06", "net_spin_μB": 0, "structure": "One As lies 0.08 Å sideways from a site of In, with 2 Se at 2.42 Å and 1 In at 2.74 Å. A site of Se is empty, and around it In–In is 2.97 Å, against 4.04 Å in the perfect sheet. The two sites are 2.64 Å apart. Of the host's atoms, these have drawn together: In–In from 4.04 to 2.97 Å.", "Bader_charges_e": ["As +0.12"], "one_electron_levels_in_the_gap_eV": {"HSE06": ["0.07: filled, 66% on Se, 34% on In", "0.68: filled, 60% on In, 38% on Se"], "r²SCAN+rVV10 with spin–orbit coupling": ["0.08 (×2): filled", "0.62 (×2): filled", "1.98 (×2): empty"]}, "nearest_atoms": ["As 0.00 -1.13 1.30", "In -1.48 2.33 1.50", "In 1.49 2.33 1.50", "Se 1.80 -2.38 2.31", "Se -1.80 -2.39 2.31", "In 0.00 -1.34 -1.43", "Se 3.73 1.15 2.61", "Se -3.72 1.15 2.61", "In -3.97 -1.10 1.29", "In 3.97 -1.10 1.29", "Se -1.98 4.69 2.69", "Se 1.98 4.69 2.69"], "next_states_found": [{"higher_by_eV": {"HSE06": 0.08}, "net_spin_μB": 0, "structure": "One As lies 0.12 Å inwards and 1.08 Å sideways from a site of In, with 1 Se at 2.46 Å and 2 In at 2.66 and 2.77 Å. From it, that site's other neighbours are 1 Se at 3.70 Å. A site of Se is empty, and around it In–In is 4.33 Å, against 4.04 Å in the perfect sheet. The two sites are 2.64 Å apart. The sheet bends by 0.3 Å across the cell."}]}, {"charge": -1, "method": "HSE06", "net_spin_μB": 1, "structure": "One As lies 1.40 Å from the sheet's middle plane, in a hollow, with 3 In at 2.68, 2.70 and 2.76 Å. A site of In is empty, and around it Se–Se is 3.93 Å, against 4.04 Å in the perfect sheet. A site of Se is empty, and around it In–In is 4.01 Å, against 4.04 Å in the perfect sheet. The two sites are 2.64 Å apart. The sheet bends by 0.3 Å across the cell.", "largest_moments_μB": ["As 0.32", "Se 0.20", "In 0.11", "In 0.09"], "Bader_charges_e": ["As -0.47"], "one_electron_levels_in_the_gap_eV": {"HSE06": ["0.17: up, filled, 65% on Se, 34% on In", "0.21: up, filled, 59% on Se, 36% on In, 5% on As", "0.40: up, filled, 64% on Se, 26% on In, 10% on As", "0.64: up, filled, 44% on Se, 32% on In, 23% on As", "0.21: down, filled, 64% on Se, 34% on In", "0.24: down, filled, 62% on Se, 34% on In", "0.51: down, filled, 59% on Se, 27% on In, 14% on As", "1.47: down, empty, 38% on Se, 36% on In, 26% on As"], "r²SCAN+rVV10 with spin–orbit coupling": ["0.21 (×2): filled", "0.25 (×2): filled", "0.46: filled", "0.60: filled", "0.64: filled", "1.11: empty"]}, "charge_correction_eV": 0.67, "nearest_atoms": ["As 0.09 -0.14 1.39", "Se -2.78 -0.50 2.52", "In -0.75 0.42 -1.09", "In 2.70 0.75 1.20", "In 0.74 -2.75 1.07", "Se -1.02 3.00 2.82", "Se 4.77 -0.47 2.46", "Se 2.80 -3.85 2.44", "In -4.93 0.64 1.56", "In -2.98 4.14 1.66", "Se 2.98 2.94 2.64", "In 0.86 4.18 1.59", "In -3.07 -2.83 1.43", "Se -1.01 -4.05 2.56"], "next_states_found": [{"higher_by_eV": {"HSE06": 0.01}, "net_spin_μB": 1, "structure": "One As lies 1.39 Å from the sheet's middle plane, in a hollow, with 3 In at 2.68 and 2.71 (×2) Å. A site of In is empty, and around it Se–Se is 3.89 Å, against 4.04 Å in the perfect sheet. A site of Se is empty, and around it In–In is 4.06 Å, against 4.04 Å in the perfect sheet. The two sites are 2.65 Å apart. The sheet bends by 0.2 Å across the cell."}, {"higher_by_eV": {"HSE06": 0.7}, "net_spin_μB": 1, "structure": "One As lies 0.09 Å sideways from a site of In, with 2 Se at 2.56 Å and 1 In at 2.73 Å. A site of Se is empty, and around it In–In is 2.95 Å, against 4.04 Å in the perfect sheet. The two sites are 2.64 Å apart. Of the host's atoms, these have drawn together: In–In from 4.04 to 2.95 Å."}]}, {"charge": -2, "method": "HSE06", "net_spin_μB": 0, "structure": "One As lies 1.06 Å inwards and 0.85 Å sideways from a site of Se, with 3 In at 2.66 (×2) and 2.68 Å. A site of In is empty, and around it Se–Se is 4.18 Å, against 4.04 Å in the perfect sheet. The two sites are 2.64 Å apart. The sheet bends by 0.3 Å across the cell.", "Bader_charges_e": ["As -0.52"], "one_electron_levels_in_the_gap_eV": {"HSE06": ["0.06: filled, 64% on Se, 36% on In", "0.36 (×2): filled, 62% on Se, 36% on In", "0.58: filled, 65% on Se, 24% on In, 11% on As", "0.85: filled, 43% on Se, 34% on In, 24% on As"], "r²SCAN+rVV10 with spin–orbit coupling": ["0.00 (×2): filled", "0.03 (×2): filled", "0.07 (×4): filled", "0.36 (×2): filled", "0.39 (×2): filled", "0.70 (×2): filled", "0.90 (×2): filled"]}, "charge_correction_eV": 2.71, "nearest_atoms": ["As 0.00 0.21 1.65", "In 0.00 -0.77 -0.84", "In -1.91 2.00 1.16", "In 1.91 2.00 1.17", "Se 2.09 -2.43 2.88", "Se -2.09 -2.43 2.88", "Se -1.95 4.39 2.47", "Se 1.95 4.39 2.47", "In 2.04 -4.69 1.72", "In -2.04 -4.69 1.72", "Se 4.00 1.12 2.62", "Se -4.00 1.12 2.62", "In 4.00 -1.33 1.60", "In -4.00 -1.33 1.60"]}], "lowest_neutral_shapes_of_the_search": [{"method": "r²SCAN+rVV10, roughly, in the small cell", "above_the_lowest_eV": 0.0, "net_spin_μB": 0, "structure": "One As lies 0.12 Å inwards and 1.22 Å sideways from a site of In, with 1 Se at 2.52 Å and 3 In at 2.65, 2.73 and 3.01 Å. From it, that site's other neighbours are 1 Se at 3.77 Å. A site of Se is empty, and around it In–In is 4.09 Å, against 4.01 Å in the perfect sheet. The two sites are 2.64 Å apart. The sheet bends by 0.1 Å across the cell."}, {"method": "r²SCAN+rVV10, roughly, in the small cell", "above_the_lowest_eV": 0.03, "net_spin_μB": 0, "structure": "One As lies 1.00 Å sideways from a site of In, with 1 Se at 2.49 Å and 2 In at 2.67 and 2.77 Å. From it, that site's other neighbours are 1 Se at 3.32 Å. A site of Se is empty, and around it In–In is 4.34 Å, against 4.01 Å in the perfect sheet. The two sites are 2.64 Å apart."}, {"method": "r²SCAN+rVV10, roughly, in the small cell", "above_the_lowest_eV": 0.1, "net_spin_μB": 0, "structure": "One As lies 0.24 Å sideways from a site of In, with 2 Se at 2.43 and 2.45 Å and 1 In at 2.73 Å. A site of Se is empty, and around it In–In is 2.98 Å, against 4.01 Å in the perfect sheet. The two sites are 2.64 Å apart. Of the host's atoms, these have drawn together: In–In from 4.01 to 2.98 Å."}, {"method": "r²SCAN+rVV10, roughly, in the small cell", "above_the_lowest_eV": 0.48, "net_spin_μB": 0, "structure": "One Se lies 0.03 Å beyond the sheet's outer plane of atoms, in a hollow, with 3 In at 2.64, 2.70 and 2.77 Å. One As lies 0.13 Å inwards and 0.91 Å sideways from a site of In, with 1 Se at 2.45 Å and 2 In at 2.64 and 2.72 Å. From it, that site's other neighbours are 1 Se at 3.69 Å. A site of Se is empty, and around it In–In is 4.21, 4.46 and 4.53 Å, against 4.01 Å in the perfect sheet. A site of Se is empty, and around it In–In is 3.90 Å, against 4.01 Å in the perfect sheet."}], "run_times": ["r²SCAN+rVV10 single point in our DFT code (36 atoms): 12 s on 4 vCPUs (AMD EPYC).", "r²SCAN+rVV10 rough relaxations of the search, up to eight in turn, in our DFT code, 17 runs (35 atoms): 39 to 1,178 s each on 4 vCPUs (AMD EPYC 9755).", "relaxations with a learned potential, and not DFT (35 atoms): 5 s on one shared H100.", "r²SCAN+rVV10 single point in our DFT code, 7 runs (143 to 144 atoms): 79 to 493 s each on 16 vCPUs (AMD EPYC, AMD EPYC 9755).", "r²SCAN+rVV10 relaxation in our DFT code, 12 runs (143 atoms): 274 to 709 s each on 16 vCPUs (AMD EPYC 9755, Intel Xeon 6975P-C).", "HSE06 single point in our DFT code (144 atoms): 15 s on one H200.", "HSE06 relaxation in our DFT code, 19 runs (143 atoms): 18 to 38 s each on one H100.", "HSE06 search for a lower electronic state in our DFT code, 7 runs (143 atoms): 51 to 73 s each on one H100.", "r²SCAN+rVV10 search for a lower electronic state in our DFT code, 6 runs (143 atoms): 372 to 1,112 s each on 16 vCPUs (AMD EPYC 9755, Intel Xeon 6975P-C).", "screened hybrid single point in our DFT code (144 atoms): 53 s on one H200.", "screened hybrid single point with a search for a lower electronic state in our DFT code, 5 runs (143 atoms): 79 to 195 s each on one H100.", "rev-vdW-DF2 single point in our DFT code (144 atoms): 48 s on 16 vCPUs (AMD EPYC).", "rev-vdW-DF2 relaxation with a search for a lower electronic state in our DFT code, 5 runs (143 atoms): 246 to 712 s each on 16 vCPUs (AMD EPYC 9755).", "r²SCAN+rVV10 spin–orbit single point in our DFT code (144 atoms): 18 s on one H200.", "r²SCAN+rVV10 spin–orbit single point with a search for a lower electronic state in our DFT code, 5 runs (143 atoms): 18 to 68 s each on one H100."]}